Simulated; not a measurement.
{"formula": "Ba2ThS6", "space_group": "P4_2/nmc", "property": "infrared spectrum", "method": {"name": "r²SCAN+rVV10, from the harmonic vibrations at Γ and the Born charges, with the response to a field in r²SCAN", "program": "dft", "known_error": "In our tests of r²SCAN on 200 measured infrared and Raman lines of 41 crystals, half of the frequencies were within 1.6% and nine in ten within 7%, soft ones worst, but no intensity was compared with a measurement."}, "notes": ["By symmetry, the optical modes are 4A1g + 5B1g + B2g + 8Eg, seen in Raman spectra alone; 4A2u + 7Eu, seen in infrared spectra alone; and A1u + A2g + B1u + 4B2u, seen in neither.", "Only a few kinds of bond are examined in naming a mode's motion, so it may also stretch others.", "The lines are at their harmonic, transverse frequencies. Stability away from Γ wasn't calculated. Intensities are areas, averaged over directions and for a mole of the formula as it's written. A relative one has the largest as 100, and is null where symmetry forbids the line. Brackets give the direction of the field that is absorbed. Only the main shares of the kinetic energy are given.", "The values leave out spin–orbit coupling.", "The remaining notes are on the crystal's structure and ground state.", "The gap in r²SCAN+rVV10 is typically 20 to 30% too narrow, by our tests."], "values": {"infrared_active_lines": 11, "strongest_line_cm-1": 292, "its_intensity_km_per_mol": 1157, "total_intensity_km_per_mol": 3037, "highest_polar_longitudinal_frequency_cm-1": 500, "lines": [{"frequency_cm-1": 24, "symmetry": "Eg", "relative_intensity": null, "raman_active": true, "kinetic_energy": "Th 41%, Ba 30%, S 29%"}, {"frequency_cm-1": 47, "symmetry": "Eu (⊥ c)", "relative_intensity": 0, "raman_active": false, "kinetic_energy": "Ba 73%, S 25%"}, {"frequency_cm-1": 58, "symmetry": "Eg", "relative_intensity": null, "raman_active": true, "kinetic_energy": "Ba 80%, S 19%"}, {"frequency_cm-1": 66, "symmetry": "B1g", "relative_intensity": null, "raman_active": true, "kinetic_energy": "Th 64%, S 20%, Ba 16%"}, {"frequency_cm-1": 77, "symmetry": "B1g", "relative_intensity": null, "raman_active": true, "kinetic_energy": "Ba 81%"}, {"frequency_cm-1": 79, "symmetry": "Eu (⊥ c)", "relative_intensity": 0, "raman_active": false, "kinetic_energy": "Th 47%, Ba 37%, S 16%"}, {"frequency_cm-1": 84, "symmetry": "Eg", "relative_intensity": null, "raman_active": true, "kinetic_energy": "Th 43%, Ba 41%, S 16%"}, {"frequency_cm-1": 86, "symmetry": "B2u", "relative_intensity": null, "raman_active": false, "kinetic_energy": "Ba 90%"}, {"frequency_cm-1": 89, "symmetry": "A2u (∥ c)", "relative_intensity": 11, "raman_active": false, "kinetic_energy": "Ba 60%, Th 26%"}, {"frequency_cm-1": 90, "symmetry": "A1g", "relative_intensity": null, "raman_active": true, "kinetic_energy": "Ba 95%"}, {"frequency_cm-1": 100, "symmetry": "Eg", "relative_intensity": null, "raman_active": true, "kinetic_energy": "S 76%, Ba 24%", "motion": "shifts S₂ groups"}, {"frequency_cm-1": 108, "symmetry": "Eu (⊥ c)", "relative_intensity": 10, "raman_active": false, "kinetic_energy": "S 82%, Ba 18%"}, {"frequency_cm-1": 136, "symmetry": "Eg", "relative_intensity": null, "raman_active": true, "kinetic_energy": "S 84%"}, {"frequency_cm-1": 137, "symmetry": "Eu (⊥ c)", "relative_intensity": 58, "raman_active": false, "kinetic_energy": "S 83%"}, {"frequency_cm-1": 151, "symmetry": "Eu (⊥ c)", "relative_intensity": 23, "raman_active": false, "kinetic_energy": "S 75%, Ba 25%", "motion": "shifts S₂ groups"}, {"frequency_cm-1": 160, "symmetry": "B2u", "relative_intensity": null, "raman_active": false, "kinetic_energy": "S 98%"}, {"frequency_cm-1": 160, "symmetry": "A1g", "relative_intensity": null, "raman_active": true, "kinetic_energy": "S 95%"}, {"frequency_cm-1": 166, "symmetry": "Eg", "relative_intensity": null, "raman_active": true, "kinetic_energy": "S 83%, Ba 17%", "motion": "shifts S₂ groups"}, {"frequency_cm-1": 172, "symmetry": "A2u (∥ c)", "relative_intensity": 30, "raman_active": false, "kinetic_energy": "S 68%, Th 32%"}, {"frequency_cm-1": 173, "symmetry": "B1u", "relative_intensity": null, "raman_active": false, "kinetic_energy": "S 100%", "motion": "turns S₂ groups"}, {"frequency_cm-1": 173, "symmetry": "A1u", "relative_intensity": null, "raman_active": false, "kinetic_energy": "S 100%", "motion": "turns S₂ groups"}, {"frequency_cm-1": 174, "symmetry": "Eu (⊥ c)", "relative_intensity": 6, "raman_active": false, "kinetic_energy": "S 97%", "motion": "turns S₂ groups"}, {"frequency_cm-1": 185, "symmetry": "B1g", "relative_intensity": null, "raman_active": true, "kinetic_energy": "S 94%"}, {"frequency_cm-1": 192, "symmetry": "A2g", "relative_intensity": null, "raman_active": false, "kinetic_energy": "S 100%", "motion": "turns S₂ groups"}, {"frequency_cm-1": 192, "symmetry": "B2g", "relative_intensity": null, "raman_active": true, "kinetic_energy": "S 100%", "motion": "turns S₂ groups"}, {"frequency_cm-1": 194, "symmetry": "A2u (∥ c)", "relative_intensity": 22, "raman_active": false, "kinetic_energy": "S 91%", "motion": "shifts S₂ groups"}, {"frequency_cm-1": 199, "symmetry": "Eg", "relative_intensity": null, "raman_active": true, "kinetic_energy": "S 98%", "motion": "turns S₂ groups"}, {"frequency_cm-1": 223, "symmetry": "A1g", "relative_intensity": null, "raman_active": true, "kinetic_energy": "S 100%", "motion": "shifts S₂ groups"}, {"frequency_cm-1": 231, "symmetry": "B2u", "relative_intensity": null, "raman_active": false, "kinetic_energy": "S 92%", "motion": "shifts S₂ groups"}, {"frequency_cm-1": 238, "symmetry": "B1g", "relative_intensity": null, "raman_active": true, "kinetic_energy": "S 75%, Th 25%", "motion": "shifts S₂ groups"}, {"frequency_cm-1": 292, "symmetry": "Eu (⊥ c)", "relative_intensity": 100, "raman_active": false, "kinetic_energy": "S 95%", "motion": "stretches Th–S"}, {"frequency_cm-1": 292, "symmetry": "Eg", "relative_intensity": null, "raman_active": true, "kinetic_energy": "S 95%", "motion": "stretches Th–S"}, {"frequency_cm-1": 498, "symmetry": "A2u (∥ c)", "relative_intensity": 3, "raman_active": false, "kinetic_energy": "S 100%", "motion": "stretches S–S"}, {"frequency_cm-1": 499, "symmetry": "B2u", "relative_intensity": null, "raman_active": false, "kinetic_energy": "S 100%", "motion": "stretches S–S"}, {"frequency_cm-1": 500, "symmetry": "A1g", "relative_intensity": null, "raman_active": true, "kinetic_energy": "S 100%", "motion": "stretches S–S"}, {"frequency_cm-1": 500, "symmetry": "B1g", "relative_intensity": null, "raman_active": true, "kinetic_energy": "S 100%", "motion": "stretches S–S"}]}, "structure": {"origin_choice": 2, "cell": {"a": 5.499, "c": 16.002}, "sites": [["Ba", "4c", 0.75, 0.25, 0.1132], ["Th", "2a", 0.75, 0.25, 0.75], ["S", "4d", 0.25, 0.25, 0.2233], ["S", "8g", 0.25, 0.5599, 0.4185]], "relaxed_in": "r²SCAN+rVV10", "starting_structure": "a measured one from the Crystallography Open Database"}, "ground_state": {"method": "r²SCAN+rVV10", "program": "dft", "energy_above_hull_meV_per_atom": 0, "magnetic_order": "none"}, "notes_on_the_results": {"notes": ["The Born charges, as means over directions and each element's atoms, are 2.76 for Ba, 5.24 for Th and −1.79 for S. A line's dipole needn't follow from the mean Born charges, since their principal values run from −4.52 to −0.97 for S."]}, "run_times": {"this_property": ["r²SCAN+rVV10 finite-difference Γ-point phonons with their ground state (18 atoms, 32 k-points): 66 s on 16 vCPUs (AMD EPYC).", "r²SCAN DFPT permittivity and Born charges with their ground state (18 atoms, 32 k-points, further k-points of its own for the field's response): 35 s on 16 vCPUs (AMD EPYC).", "Together these used 27 vCPU-minutes."]}}